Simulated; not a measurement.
{"material": "Ge/Zn₀.₉₃₇₅Mg₀.₀₆₂₅Se on Ge(110)", "family": "junctions between semiconductors of different families", "design": {"substrate": "Ge", "face": "110", "first": "Ge", "second": "Zn0.9375Mg0.0625Se"}, "junction": "Ge/Zn₀.₉₃₇₅Mg₀.₀₆₂₅Se on Ge(110)", "substrate": "Ge", "face": "110", "method": "VASP. Each layer is strained to the substrate's lattice and relaxed in r²SCAN+rVV10. Its band edges are HSE06's, plus the shift that spin–orbit coupling gives the valence edge in r²SCAN. A superlattice of the two, relaxed in r²SCAN, lines them up. An alloy's conduction edge is the centre of its lowest unfolded valley. Its valence edge comes from the centre of its cell's three top levels, split again by the standard three-band formula, with its parents' calculated splitting under this strain and the cell's own strength of spin–orbit coupling.", "check_against_measurements": {"summary": "Against 14 measured junctions between families, the barrier for holes missed by 0.38 eV on average and by up to 0.75. Ten have germanium or its tin alloy as one side, six of them from one laboratory, and all ten steps came out too large in size. Only two join a III–V to a II–VI, and both came out about 0.2 eV too small. The other two, with silicon and copper chloride, came out 0.6 eV too small, and silicon-rich layers were left out of these rules after that was seen. Ten were measured on (001), where the offset depends on the interface's make-up, and all were calculated on (110). Barriers for electrons missed by 0.34 on average, their changes were no better than predicting none, and the gaps weren't scored.", "properties": {"barrier for holes": {"bar": "missed, with values 0.38 eV off on average against a bar of 0.34, though its error in a change is 0.17 where predicting no change has 0.49", "least_change_taken_as_resolved": "0.65 eV"}}, "failed": {"barrier for electrons": "an error in a change of 0.34 eV, against a bar of 0.17 and 0.33 for predicting no change"}}, "limits": "The atoms are at rest and the interfaces abrupt. Each layer is taken as coherent and uniform, whether or not it could be grown so. This method's gaps are mostly too small, by up to about 0.3 eV in cubic III–V compounds, 0.5 in cubic II–VI ones and 0.9 in ZnO, so it can close a narrow gap that is really open. Real interfaces between families mix and dope each other, which is left out. Against the centre of the top levels in cells of 256 atoms, in r²SCAN without spin–orbit coupling, an alloy's valence edge was mostly within 0.04 eV, but up to 0.12 too low in alloys of very unlike anions, whose highest, partly localised level lay up to 0.18 above it. The small cell also mixes the valleys, so the conduction edge can lie 0.3 eV above the cell's lowest level, and is then uncertain by about 0.1.", "definition": "A barrier is the step in energy that a carrier meets in passing from the first layer into the second, as the mean of the superlattice's two interfaces. For electrons it is the second layer's conduction edge less the first's, and for holes the first layer's valence edge less the second's.", "barriers_eV": {"HSE06": {"electrons": 0.034, "holes": 1.647}, "HSE06 with spin–orbit coupling": {"electrons": 0.034, "holes": 1.623}}, "alignment_as_calculated": "of type I, with both carriers in the first layer, though its smaller barrier is near enough to zero for the method's error to change the type", "first_layer": {"material": "Ge", "cell": "four atoms", "unstrained_a_by_Vegards_law_A": 5.65, "mean_strain_in_plane_percent": 0.0, "strain_along_growth_axis_percent": -0.0, "mean_tensile_stress_in_plane_GPa": -0.1, "mean_bond_lengths_A": {"Ge–Ge": 2.447}, "band_gap_eV": {"HSE06": 0.812, "HSE06 with spin–orbit coupling": 0.716}, "HSE06_valleys_above_conduction_edge_eV": {"L": [-0.0, -0.0, 0.0, 0.0], "Γ": [0.09], "Δ": [0.24, 0.24, 0.24], "X": [0.44, 0.44, 0.44]}, "r2SCAN_splitting_of_top_two_valence_bands_eV": 0.0, "structure_before_relaxing": {"cell_A": [[3.995, 0.0, 0.0], [0.0, 5.65, 0.0], [0.0, 0.0, 3.995]], "symbols": ["Ge", "Ge", "Ge", "Ge"], "positions_A": [[0.0, 0.0, 0.999], [0.0, 1.412, 2.996], [1.998, 2.825, 2.996], [1.998, 4.238, 0.999]]}, "structure_after_relaxing": {"cell_A": [[3.995, 0.0, 0.0], [0.0, 5.65, 0.0], [0.0, 0.0, 3.995]], "symbols": ["Ge", "Ge", "Ge", "Ge"], "positions_A": [[0.0, 0.0, 0.999], [0.0, 1.412, 2.996], [1.998, 2.825, 2.996], [1.998, 4.238, 0.999]]}}, "second_layer": {"material": "Zn0.9375Mg0.0625Se", "cell": "one special quasirandom structure of 32 atoms", "unstrained_a_by_Vegards_law_A": 5.665, "mean_strain_in_plane_percent": -0.26, "strain_along_growth_axis_percent": 0.21, "mean_tensile_stress_in_plane_GPa": -0.3, "mean_bond_lengths_A": {"Mg–Se": 2.527, "Zn–Se": 2.446}, "band_gap_eV": {"HSE06": 2.493, "HSE06 with spin–orbit coupling": 2.373}, "HSE06_valleys_above_conduction_edge_eV": {"Γ": [0.0], "L": [1.23, 1.23, 1.19, 1.19], "X": [1.34, 1.34, 1.32], "Δ": [1.47, 1.47, 1.45]}, "splitting_of_top_two_valence_bands_from_its_parents_under_this_strain_eV": 0.019, "small_cells_own_highest_level_above_the_valence_edge_eV": -0.0, "structure_before_relaxing": {"cell_A": [[7.99, 0.0, 0.0], [0.0, 11.3, 0.0], [0.0, 0.0, 8.024]], "symbols": ["Zn", "Se", "Zn", "Se", "Zn", "Se", "Zn", "Se", "Zn", "Se", "Zn", "Se", "Zn", "Se", "Zn", "Se", "Zn", "Se", "Zn", "Se", "Zn", "Se", "Zn", "Se", "Zn", "Se", "Zn", "Se", "Zn", "Se", "Mg", "Se"], "positions_A": [[0.0, 0.0, 1.003], [0.0, 1.412, 3.009], [1.998, 2.825, 3.009], [1.998, 4.238, 1.003], [0.0, 0.0, 5.015], [0.0, 1.412, 7.021], [1.998, 2.825, 7.021], [1.998, 4.238, 5.015], [0.0, 5.65, 1.003], [0.0, 7.062, 3.009], [1.998, 8.475, 3.009], [1.998, 9.888, 1.003], [0.0, 5.65, 5.015], [0.0, 7.062, 7.021], [1.998, 8.475, 7.021], [1.998, 9.888, 5.015], [3.995, 0.0, 1.003], [3.995, 1.412, 3.009], [5.993, 2.825, 3.009], [5.993, 4.238, 1.003], [3.995, 0.0, 5.015], [3.995, 1.412, 7.021], [5.993, 2.825, 7.021], [5.993, 4.238, 5.015], [3.995, 5.65, 1.003], [3.995, 7.062, 3.009], [5.993, 8.475, 3.009], [5.993, 9.888, 1.003], [3.995, 5.65, 5.015], [3.995, 7.062, 7.021], [5.993, 8.475, 7.021], [5.993, 9.888, 5.015]]}, "structure_after_relaxing": {"cell_A": [[7.99, 0.0, 0.0], [0.0, 11.3, 0.0], [0.0, 0.0, 8.029]], "symbols": ["Zn", "Se", "Zn", "Se", "Zn", "Se", "Zn", "Se", "Zn", "Se", "Zn", "Se", "Zn", "Se", "Zn", "Se", "Zn", "Se", "Zn", "Se", "Zn", "Se", "Zn", "Se", "Zn", "Se", "Zn", "Se", "Zn", "Se", "Mg", "Se"], "positions_A": [[0.018, 0.02, 1.013], [0.009, 1.427, 3.011], [1.998, 2.828, 3.011], [1.998, 4.217, 1.009], [0.018, 0.02, 5.008], [0.002, 1.411, 7.025], [1.998, 2.824, 7.025], [1.998, 4.217, 5.012], [0.013, 5.634, 1.012], [-0.001, 7.056, 3.011], [1.998, 8.472, 3.011], [1.998, 9.882, 1.003], [0.013, 5.634, 5.01], [0.049, 7.01, 7.025], [1.998, 8.469, 7.025], [1.998, 9.882, 5.019], [3.977, 0.02, 1.013], [3.987, 1.427, 3.011], [5.993, 2.827, 3.011], [5.993, 4.233, 1.004], [3.977, 0.02, 5.008], [3.993, 1.411, 7.025], [5.993, 2.826, 7.025], [5.993, 4.233, 5.017], [3.983, 5.634, 1.012], [3.996, 7.056, 3.011], [5.993, 8.478, 3.011], [5.993, 9.945, 1.063], [3.983, 5.634, 5.01], [3.946, 7.01, 7.025], [5.993, 8.494, 7.025], [5.993, 9.945, 4.958]]}}, "superlattice_before_relaxing": {"cell_A": [[7.99, 0.0, 0.0], [0.0, 11.3, 0.0], [0.0, 0.0, 32.038]], "symbols": ["Ge", "Ge", "Ge", "Ge", "Ge", "Ge", "Ge", "Ge", "Ge", "Ge", "Ge", "Ge", "Ge", "Ge", "Ge", "Ge", "Ge", "Ge", "Ge", "Ge", "Ge", "Ge", "Ge", "Ge", "Ge", "Ge", "Ge", "Ge", "Ge", "Ge", "Ge", "Ge", "Ge", "Ge", "Ge", "Ge", "Ge", "Ge", "Ge", "Ge", "Ge", "Ge", "Ge", "Ge", "Ge", "Ge", "Ge", "Ge", "Ge", "Ge", "Ge", "Ge", "Ge", "Ge", "Ge", "Ge", "Ge", "Ge", "Ge", "Ge", "Ge", "Ge", "Ge", "Ge", "Zn", "Se", "Zn", "Se", "Zn", "Se", "Zn", "Se", "Zn", "Se", "Zn", "Se", "Zn", "Se", "Zn", "Se", "Zn", "Se", "Zn", "Se", "Zn", "Se", "Zn", "Se", "Zn", "Se", "Zn", "Se", "Zn", "Se", "Mg", "Se", "Zn", "Se", "Zn", "Se", "Zn", "Se", "Zn", "Se", "Zn", "Se", "Zn", "Se", "Zn", "Se", "Zn", "Se", "Zn", "Se", "Zn", "Se", "Zn", "Se", "Zn", "Se", "Zn", "Se", "Zn", "Se", "Zn", "Se", "Mg", "Se"], "positions_A": [[7.99, 0.0, 0.999], [7.99, 1.412, 2.996], [1.998, 2.825, 2.996], [1.998, 4.238, 0.999], [7.99, 0.0, 4.994], [7.99, 1.412, 6.992], [1.998, 2.825, 6.992], [1.998, 4.238, 4.994], [7.99, 0.0, 8.989], [7.99, 1.412, 10.987], [1.998, 2.825, 10.987], [1.998, 4.238, 8.989], [7.99, 0.0, 12.984], [7.99, 1.412, 14.982], [1.998, 2.825, 14.982], [1.998, 4.238, 12.984], [7.99, 5.65, 0.999], [7.99, 7.062, 2.996], [1.998, 8.475, 2.996], [1.998, 9.888, 0.999], [7.99, 5.65, 4.994], [7.99, 7.062, 6.992], [1.998, 8.475, 6.992], [1.998, 9.888, 4.994], [7.99, 5.65, 8.989], [7.99, 7.062, 10.987], [1.998, 8.475, 10.987], [1.998, 9.888, 8.989], [7.99, 5.65, 12.984], [7.99, 7.062, 14.982], [1.998, 8.475, 14.982], [1.998, 9.888, 12.984], [3.995, 0.0, 0.999], [3.995, 1.412, 2.996], [5.993, 2.825, 2.996], [5.993, 4.238, 0.999], [3.995, 0.0, 4.994], [3.995, 1.412, 6.992], [5.993, 2.825, 6.992], [5.993, 4.238, 4.994], [3.995, 0.0, 8.989], [3.995, 1.412, 10.987], [5.993, 2.825, 10.987], [5.993, 4.238, 8.989], [3.995, 0.0, 12.984], [3.995, 1.412, 14.982], [5.993, 2.825, 14.982], [5.993, 4.238, 12.984], [3.995, 5.65, 0.999], [3.995, 7.062, 2.996], [5.993, 8.475, 2.996], [5.993, 9.888, 0.999], [3.995, 5.65, 4.994], [3.995, 7.062, 6.992], [5.993, 8.475, 6.992], [5.993, 9.888, 4.994], [3.995, 5.65, 8.989], [3.995, 7.062, 10.987], [5.993, 8.475, 10.987], [5.993, 9.888, 8.989], [3.995, 5.65, 12.984], [3.995, 7.062, 14.982], [5.993, 8.475, 14.982], [5.993, 9.888, 12.984], [0.018, 0.02, 16.994], [0.009, 1.427, 18.991], [1.998, 2.828, 18.991], [1.998, 4.217, 16.99], [0.018, 0.02, 20.989], [0.002, 1.411, 23.006], [1.998, 2.824, 23.006], [1.998, 4.217, 20.993], [0.013, 5.634, 16.993], [7.989, 7.056, 18.991], [1.998, 8.472, 18.991], [1.998, 9.882, 16.983], [0.013, 5.634, 20.99], [0.049, 7.01, 23.006], [1.998, 8.469, 23.006], [1.998, 9.882, 20.999], [3.977, 0.02, 16.994], [3.987, 1.427, 18.991], [5.993, 2.827, 18.991], [5.993, 4.233, 16.985], [3.977, 0.02, 20.989], [3.993, 1.411, 23.006], [5.993, 2.826, 23.006], [5.993, 4.233, 20.998], [3.983, 5.634, 16.993], [3.996, 7.056, 18.991], [5.993, 8.478, 18.991], [5.993, 9.945, 17.044], [3.983, 5.634, 20.99], [3.946, 7.01, 23.006], [5.993, 8.494, 23.006], [5.993, 9.945, 20.939], [0.018, 0.02, 25.023], [0.009, 1.427, 27.02], [1.998, 2.828, 27.02], [1.998, 4.217, 25.018], [0.018, 0.02, 29.017], [0.002, 1.411, 31.034], [1.998, 2.824, 31.034], [1.998, 4.217, 29.022], [0.013, 5.634, 25.021], [7.989, 7.056, 27.02], [1.998, 8.472, 27.02], [1.998, 9.882, 25.012], [0.013, 5.634, 29.019], [0.049, 7.01, 31.034], [1.998, 8.469, 31.034], [1.998, 9.882, 29.028], [3.977, 0.02, 25.023], [3.987, 1.427, 27.02], [5.993, 2.827, 27.02], [5.993, 4.233, 25.014], [3.977, 0.02, 29.017], [3.993, 1.411, 31.034], [5.993, 2.826, 31.034], [5.993, 4.233, 29.027], [3.983, 5.634, 25.021], [3.996, 7.056, 27.02], [5.993, 8.478, 27.02], [5.993, 9.945, 25.072], [3.983, 5.634, 29.019], [3.946, 7.01, 31.034], [5.993, 8.494, 31.034], [5.993, 9.945, 28.968]]}, "superlattice_after_relaxing": {"cell_A": [[7.99, 0.0, 0.0], [0.0, 11.3, 0.0], [0.0, 0.0, 32.038]], "symbols": ["Ge", "Ge", "Ge", "Ge", "Ge", "Ge", "Ge", "Ge", "Ge", "Ge", "Ge", "Ge", "Ge", "Ge", "Ge", "Ge", "Ge", "Ge", "Ge", "Ge", "Ge", "Ge", "Ge", "Ge", "Ge", "Ge", "Ge", "Ge", "Ge", "Ge", "Ge", "Ge", "Ge", "Ge", "Ge", "Ge", "Ge", "Ge", "Ge", "Ge", "Ge", "Ge", "Ge", "Ge", "Ge", "Ge", "Ge", "Ge", "Ge", "Ge", "Ge", "Ge", "Ge", "Ge", "Ge", "Ge", "Ge", "Ge", "Ge", "Ge", "Ge", "Ge", "Ge", "Ge", "Zn", "Se", "Zn", "Se", "Zn", "Se", "Zn", "Se", "Zn", "Se", "Zn", "Se", "Zn", "Se", "Zn", "Se", "Zn", "Se", "Zn", "Se", "Zn", "Se", "Zn", "Se", "Zn", "Se", "Zn", "Se", "Zn", "Se", "Mg", "Se", "Zn", "Se", "Zn", "Se", "Zn", "Se", "Zn", "Se", "Zn", "Se", "Zn", "Se", "Zn", "Se", "Zn", "Se", "Zn", "Se", "Zn", "Se", "Zn", "Se", "Zn", "Se", "Zn", "Se", "Zn", "Se", "Zn", "Se", "Mg", "Se"], "positions_A": [[7.987, 0.043, 1.115], [7.996, 1.595, 3.006], [1.998, 3.001, 3.038], [1.998, 4.261, 0.958], [7.989, 0.15, 4.989], [7.991, 1.568, 6.986], [1.998, 2.982, 7.013], [1.998, 4.405, 5.026], [7.991, 0.156, 8.984], [7.991, 1.566, 10.979], [1.997, 2.977, 11.008], [1.998, 4.392, 9.011], [7.99, 0.174, 12.983], [7.991, 1.459, 15.056], [1.997, 2.855, 14.89], [1.997, 4.412, 12.998], [7.999, 5.661, 1.114], [7.986, 7.244, 2.992], [1.998, 8.649, 3.005], [1.998, 9.95, 0.94], [7.987, 5.811, 4.988], [7.989, 7.22, 6.99], [1.998, 8.63, 7.011], [1.998, 10.039, 5.013], [7.99, 5.804, 8.984], [7.99, 7.215, 10.98], [1.997, 8.627, 11.009], [1.998, 10.043, 9.009], [7.99, 5.822, 12.984], [7.988, 7.11, 15.054], [1.997, 8.504, 14.895], [1.997, 10.063, 13.001], [3.999, 0.043, 1.115], [3.99, 1.595, 3.006], [5.993, 2.998, 3.013], [5.993, 4.278, 0.934], [3.997, 0.15, 4.989], [3.994, 1.568, 6.986], [5.993, 2.98, 7.01], [5.993, 4.394, 5.015], [3.994, 0.156, 8.984], [3.995, 1.566, 10.979], [5.993, 2.977, 11.008], [5.993, 4.392, 9.008], [3.995, 0.174, 12.983], [3.994, 1.459, 15.056], [5.992, 2.854, 14.898], [5.992, 4.411, 13.002], [3.988, 5.661, 1.114], [4.001, 7.244, 2.992], [5.993, 8.668, 3.008], [5.993, 9.957, 0.94], [3.999, 5.811, 4.988], [3.997, 7.22, 6.99], [5.993, 8.632, 7.02], [5.993, 10.036, 5.025], [3.995, 5.804, 8.984], [3.995, 7.215, 10.98], [5.993, 8.628, 11.007], [5.993, 10.045, 9.012], [3.995, 5.822, 12.984], [3.996, 7.11, 15.054], [5.992, 8.505, 14.883], [5.992, 10.064, 12.995], [0.002, -0.026, 16.931], [0.003, 1.268, 19.02], [1.997, 2.66, 18.975], [1.997, 4.154, 17.011], [0.015, -0.126, 21.013], [-0.0, 1.266, 23.019], [1.997, 2.672, 22.986], [1.997, 4.06, 20.975], [-0.002, 5.633, 16.935], [7.989, 6.905, 19.042], [1.997, 8.305, 19.013], [1.997, 9.788, 17.029], [0.015, 5.476, 21.018], [0.05, 6.862, 23.019], [1.997, 8.32, 22.993], [1.997, 9.742, 20.999], [3.991, -0.026, 16.931], [3.99, 1.268, 19.02], [5.992, 2.66, 19.005], [5.992, 4.146, 17.025], [3.979, -0.126, 21.013], [3.995, 1.266, 23.019], [5.993, 2.678, 22.996], [5.992, 4.085, 20.995], [3.995, 5.633, 16.935], [3.994, 6.905, 19.042], [5.992, 8.307, 18.972], [5.992, 9.792, 17.004], [3.979, 5.476, 21.018], [3.945, 6.862, 23.019], [5.993, 8.334, 22.965], [5.992, 9.797, 20.907], [0.015, -0.13, 25.029], [0.005, 1.28, 27.017], [1.998, 2.672, 26.978], [1.998, 4.069, 24.993], [0.019, -0.138, 29.006], [0.001, 1.32, 31.006], [1.998, 2.8, 31.099], [1.998, 4.05, 28.973], [0.015, 5.485, 25.028], [7.991, 6.915, 27.015], [1.998, 8.331, 26.983], [1.998, 9.74, 24.989], [0.02, 5.457, 28.983], [0.079, 6.896, 30.99], [1.998, 8.47, 31.096], [1.998, 9.735, 28.979], [3.98, -0.13, 25.029], [3.991, 1.28, 27.017], [5.993, 2.682, 26.982], [5.993, 4.092, 24.992], [3.977, -0.138, 29.006], [3.996, 1.32, 31.006], [5.993, 2.805, 31.085], [5.993, 4.082, 28.976], [3.98, 5.485, 25.028], [3.995, 6.915, 27.015], [5.993, 8.334, 26.969], [5.993, 9.791, 25.024], [3.976, 5.457, 28.983], [3.917, 6.896, 30.99], [5.993, 8.362, 30.978], [5.993, 9.795, 28.91]]}, "run_times": ["r²SCAN+rVV10 relaxation of a strained layer in VASP, 2 runs (4 to 32 atoms): 65 to 2,003 s each on 16 vCPUs (AMD EPYC, Intel Xeon).", "r²SCAN and HSE06 levels of a strained layer in VASP, 2 runs (4 to 32 atoms): 246 to 2,021 s each on 16 vCPUs (AMD EPYC, Intel Xeon).", "r²SCAN levels of a strained layer, without and with spin–orbit coupling, in VASP, 2 runs (4 to 32 atoms): 62 to 472 s each on 16 vCPUs (AMD EPYC, Intel Xeon).", "r²SCAN relaxation of the superlattice in VASP (128 atoms): 3,508 s on 60 vCPUs (AMD EPYC)."]}